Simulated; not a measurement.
{"formula": "K3NpO4(O2)2", "space_group": "P2_1/c", "property": "band gap", "method": {"name": "HSE06, without phonons or spin–orbit coupling, but for the values that name the coupling", "program": "dft", "known_error": "We have no test on such magnets, and in our tests on 44 magnetic insulators of 3d metals HSE06 missed the measured gap by 0.7 eV on average."}, "notes": ["Whether the gap is direct is judged in the zone of the magnetic cell, which is twice as large as the crystal's primitive cell and folds its bands.", "That is with the moments along c, and is only an estimate, since a magnet's band edges may be other states in the two methods.", "The remaining notes are on the crystal's structure and ground state.", "r²SCAN can choose the wrong magnetic order, or give one to a crystal that really has none."], "structure": {"cell": {"a": 6.644, "b": 8.766, "c": 8.243, "beta": 119.41}, "sites": [["K", "2a", 0, 0, 0], ["K", "4e", 0.4286, 0.2242, 0.4299], ["Np", "2c", 0, 0, 0.5], ["O", "4e", 0.1088, 0.2016, 0.5527], ["O", "4e", 0.1731, 0.5339, 0.8796], ["O", "4e", 0.3185, 0.5776, 0.3001], ["O", "4e", 0.4849, 0.0228, 0.1806]], "relaxed_in": "r²SCAN", "starting_structure": "a calculated one from the Alexandria database"}, "values": {"band_gap_eV": 2.53, "gap_type": "direct", "least_direct_gap_eV": 2.53, "band_gap_with_spin_orbit_eV": 2.48, "sizes_of_the_largest_moments_within_atomic_spheres_μB": {"O": 0.34}}, "ground_state": {"method": "r²SCAN", "program": "dft", "energy_above_hull_meV_per_atom": 55, "band_gap_eV": 0.81, "band_gap_with_spin_orbit_eV": 0.77, "magnetic_order": "antiferromagnetic"}, "notes_on_the_results": {"notes": ["The gap with spin–orbit coupling is HSE06's, less the 0.05 eV that the coupling takes from the gap in r²SCAN on this structure."]}, "run_times": {"this_property": ["HSE06 single point with band energies (48 atoms, 12 k-points, bands at 8 k-points, spin-polarised): 32 min on 32 vCPUs (Intel Xeon)."]}}